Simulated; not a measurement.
{"film": "amorphous InGaZnO₄", "defect": "an oxygen vacancy", "method": "Plane-wave PAW DFT in VASP 6.6.1, with the potentials In_d, Ga_d_GW, Zn, O and H, at 450 eV, in a periodic amorphous cell of about 72 metal atoms, made self-consistent at the one k-point (¼, ¼, ¼). Each run begins with a rough one in PBEsol, which in a charged cell gives a BRMIX warning, as it starts from neutral atoms. Every run is a single point at a structure that r²SCAN relaxed in our DFT code, in a cell that a learned potential had quenched. A defect's structure is a minimum from a search about one site. It needn't be the lowest there, nor its charge the stable one. The cell has one defect for about 100 O, and a uniform background cancels any charge. Its O are matched to the perfect film's by the least movement, which also names any vacant site, and a distance from the defect is from the nearest of that site and its H. r²SCAN and LAK are meta-GGAs, and HSE06 is a screened hybrid. A shift is a core electron's binding energy, as XPS sees it, less its element's mean in the perfect cell. An initial-state shift has no hole, and is that of the depth of r²SCAN's 1s level, for the metals too. A shift with the hole comes from the cost in total energy of taking an electron from one atom's O 1s, In 3d, Ga 2p or Zn 2p shell and out of the cell, while the valence electrons relax, without spin, and the atoms and the other core electrons are held. That cost less the 1s level's depth is set against its mean over eight O, or two atoms of that metal, drawn at random from the perfect cell, and the difference is added to the initial-state shift. A defect's cell is aligned with the perfect one on the levels of the half of the atoms that lie furthest from the defect. The atoms described are any hydroxyl's O, the nearest metal to any H on metal and, where electrons are trapped, the nearby metal or pair of metals whose spheres gain most s electrons in r²SCAN. Beside an H, those must also match the metals that hold the electrons in our DFT code. If that leaves no O or no metal, the most changed one is added, which is that within 4 Å whose 1s level the defect moves most, up or down. In, Ga and Zn count as bonded to O within 2.65, 2.35 and 2.5 Å, and to H within 2.45, 2.2 and 2.25, and H to O within 1.3.", "film's_making": "The film is modelled by 8 cubic, periodic and stoichiometric cells of 168 atoms, with no surface and no hydrogen of their own. A learned potential cooled each from a melt, at 10 K/ps from 1,900 to 700 K, at no pressure. r²SCAN relaxed the cells to zero pressure, though a cube keeps a shear stress of about 1 GPa, and aged them: it put a vacancy (neutral, and +2) or a proton at each O, or a hydride beside each metal atom, relaxed, undid that and relaxed again, and kept any form that was over 0.04 eV lower with no O–O or metal–metal bond. A wider search can still find lower ones. A sputtered or ALD film isn't made so, and its structure may differ.", "known_errors": "An initial-state shift can have the wrong sign beside a defect: in our first 450 or so defects, r²SCAN's hole added 0.4 to 1.0 eV at a hydroxyl, and took 0.3 to 1.0 eV from a metal with trapped electrons, 0.2 ± 0.1 from a hydride's metal and 0.1 ± 0.2 from an O beside a vacancy. Beside a charged defect that was alone, with no free carriers, the shifts would be roughly 0.2 eV higher for each positive charge and lower for each negative one, which can be 100% of them, and that isn't added. The few drawn atoms leave the zero of the shifts with a hole unsure by about 0.04 eV, or 8% of a shift of 0.5 eV. In five defects' cells, a cutoff of 600 eV or four k-points moved r²SCAN's shifts by at most 0.01 eV, or 2% of their mean size. Between gases, such shifts were within about 5% of those of PySCF with all electrons, though each metal had only two or three gases. No larger cell was tried, and no second code has repeated a film.", "lab_check": "Against hydroxyls' measured O 1s shifts in eight crystalline hydroxides and oxyhydroxides, r²SCAN's were 14% (0.16 eV) off on average, mostly too small, which passes our bar of 25%. LAK's and HSE06's were 12% off. In amorphous InGaZnO₄, ZnGa₂O₄ and ZnAl₂O₄, seven separations of O 1s from a metal's line, less the same in that metal's own oxide, were 92% (0.23 eV) off in r²SCAN, which misses that bar, though the sources themselves scatter by 0.1 to 0.3 eV. The shifts of metal–metal bonds in GaSe and InSe had the right sign and were 33% too small, but are too few for a test. No shift at a vacancy or a hydride was checked.", "series": "XPS shifts: oxygen vacancies in amorphous InGaZnO₄", "cell": {"name": "cell 2, site 136", "atoms_with_no_defect": "In24 Ga24 Zn24 O96", "side_Å": 12.93, "film's_density_g/cm³": 5.84}, "charge": "+2", "metals_about_the_vacant_site_in_the_perfect_film": "GaZn2", "atoms_within_4_Å_of_the_defect_or_described_below,_by_their_numbers_in_this_cell,_xyz_in_Å": "the vacant site: 0.00 0.00 0.00; Zn 71: 1.70 -1.30 0.75; O 113: 1.70 -1.68 -1.20; O 165: -0.60 -2.87 -0.02; Zn 51: -2.71 0.45 1.12; O 95: 2.62 0.18 1.90; O 123: 0.59 2.68 1.86; O 138: -3.20 -0.87 -0.40; O 77: -0.14 -0.67 -3.27; Ga 32: 1.64 -0.77 -2.82; O 114: -1.88 0.85 2.77; Zn 49: -2.27 -2.43 -1.02; O 121: 2.32 0.88 -2.48; O 133: -3.08 1.78 -0.24; Ga 43: 0.83 -3.34 -1.06; Zn 52: 3.05 1.77 -1.02; O 92: 1.43 -2.27 2.56; Ga 35: 2.28 2.02 2.23; Zn 65: -0.45 1.89 3.42", "about_this_form": ["The film doesn't go back once this defect is undone, so its changes include a lasting rearrangement."], "atoms": [{"line": "O 1s of atom 92", "is": "the most changed O within 4 Å", "neighbours_(and_how_many_O_each_metal_has)": "Ga at 1.89 Å (4 O), Ga at 2.04 Å (5 O), Zn at 2.08 Å (4 O), Zn at 2.16 Å (4 O)", "from_the_defect_Å": 3.71, "in_the_perfect_film": "Ga at 1.80 Å (4 O), Zn at 1.90 Å (4 O), Zn at 1.95 Å (4 O)", "moved_from_there_Å": 1.19, "initial-state_shift_in_r²SCAN_eV": 0.64, "of_which_the_change_from_the_perfect_film_eV": 0.82, "shift_with_the_hole_eV": {"r²SCAN": 0.71, "LAK": 0.72, "HSE06": 0.72}}, {"line": "Zn 2p of atom 71", "is": "the most changed metal within 4 Å", "neighbours": "O at 1.99, 2.01, 2.08 and 2.08 Å; nearest metal Ga at 2.86 Å", "from_the_defect_Å": 2.27, "in_the_perfect_film": "O at 1.90, 1.93, 2.06 and 2.14 Å; nearest metal Ga at 3.03 Å", "moved_from_there_Å": 1.02, "initial-state_shift_in_r²SCAN_eV": 0.95, "of_which_the_change_from_the_perfect_film_eV": 0.85, "shift_with_the_hole_eV": {"r²SCAN": 0.97, "LAK": 0.99, "HSE06": 1.05}}], "other_atoms_within_4_Å": {"columns": "the atom (and its neighbours), its distance from the defect in Å, its initial-state shift in r²SCAN, and the change in that from the perfect film, in eV", "rows": ["O 113 (Ga2Zn) 2.67 0.38 0.01", "O 165 (InGaZn, was InGaZn2) 2.93 -0.18 -0.72", "Zn 51 (4 O) 2.97 -0.06 0.04", "O 95 (Ga2Zn2, was Ga2Zn) 3.24 0.72 0.69", "O 123 (Ga2Zn) 3.32 0.00 -0.09", "O 138 (InGaZn2) 3.34 0.13 -0.06", "O 77 (GaZn2) 3.34 -0.26 -0.28", "Ga 32 (4 O) 3.35 -0.21 -0.07", "O 114 (GaZn2) 3.46 -0.32 0.06", "Zn 49 (4 O) 3.48 -0.24 -0.51", "O 121 (InGaZn) 3.51 0.08 -0.19", "O 133 (InGaZn) 3.56 -0.02 -0.04", "Ga 43 (4 O) 3.60 -0.13 -0.38", "Zn 52 (4 O) 3.67 0.42 -0.03", "Ga 35 (5 O) 3.77 0.23 0.11", "Zn 65 (4 O) 3.94 0.01 -0.18"]}, "initial-state_shifts_in_r²SCAN_of_the_cell's_95_O": {"mean_change_from_the_perfect_film_of_the_10_within_4_Å_eV": 0.02, "greatest_eV": {"here": 0.72, "at_the_same_sites_in_the_perfect_film": 0.64}, "number_over_+0.8_eV": {"here": 0, "at_the_same_sites_in_the_perfect_film": 0}}, "rough_addition_to_the_shifts_beside_the_defect_if_it_were_alone,_with_no_background_or_free_carriers,_as_a_point_charge_in_the_film's_calculated_static_permittivity_eV": 0.4, "mean_seconds_for_one_hole_on_16_vCPUs,_with_the_last_two_starting_from_r²SCAN's_orbitals": {"the start in PBEsol": 236, "r²SCAN": 339, "LAK": 392, "HSE06": 1705}, "run_times": ["r²SCAN ground state, with core levels and field gradients, in VASP, 2 runs (167 to 168 atoms): 660 to 1,333 s each on 16 vCPUs (AMD EPYC).", "single points with a core hole in r²SCAN, then LAK, then HSE06, in VASP, 2 runs (167 atoms): 2,218 to 3,127 s each on 16 vCPUs (Intel Xeon).", "LAK ground state, with core levels and field gradients, in VASP (167 atoms): 1,247 s on 16 vCPUs (Intel Xeon).", "HSE06 ground state, with core levels and field gradients, in VASP (167 atoms): 4,294 s on 16 vCPUs (AMD EPYC)."]}